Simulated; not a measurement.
{"formula": "Ba8Si", "space_group": "I4/mmm", "property": "relaxed structure and formation energy", "method": {"name": "r²SCAN", "program": "dft", "known_error": "On alloys and other crystals with few anions or none in our tests, it missed measured formation enthalpies by 0.05 eV per atom and volumes by 1.5% on average. Its competing phases and elements may have used any of our builds. Put on one zero, their energies agreed within 0.13 meV per atom in nine of ten, but about one magnetic run in fifty ended in another state."}, "notes": ["A learned potential took the relaxation's first steps, and DFT finished it. No distortion of lower symmetry was looked for, except any that an order of spins or orbitals brings, so the crystal may be unstable against one.", "The hull is built from a list of measured and predicted phases of these elements, in the same method. Most of those were relaxed by a learned potential and then loosely by DFT, which in a few left the potential's cell as it was.", "The states at the Fermi level are averaged over about 0.1 eV.", "A label such as Ba1 counts that element's sites, in the structure's order.", "The formation energy is relative to bcc Ba and diamond Si.", "Our list of phases has no other structure of this formula, so none was compared."], "caution": "Some of these results are doubtful; see the notes after them.", "structure": {"cell": {"a": 14.813, "c": 4.681}, "sites": [["Ba", "8h", 0.3733, 0.3733, 0], ["Ba", "8i", 0.336, 0, 0], ["Si", "2a", 0, 0, 0]], "relaxed_in": "r²SCAN", "before_relaxation": {"source": "a calculated one from the Alexandria database", "space_group": "I4/mmm", "cell": {"a": 14.627, "c": 4.649}, "sites": [["Ba", "8h", 0.3704, 0.3704, 0], ["Ba", "8i", 0.3346, 0, 0], ["Si", "2a", 0, 0, 0]]}}, "values": {"formation_energy_eV_per_atom": -0.038, "energy_above_hull_meV_per_atom": 112, "cohesive_energy_eV_per_atom": 2.37, "band_gap_eV": 0.0, "states_at_fermi_level_per_eV_per_atom": 1.0, "unenhanced_sommerfeld_coefficient_mJ_per_K2_per_mol_of_atoms": 2.37, "density_g_per_cm3": 3.64, "volume_Å3_per_atom": 57.06, "magnetic_order": "antiferromagnetic", "kind_of_order_is_decided_in_this_method": true, "net_moment_μB_per_formula_unit": 0.0, "dimensions_of_bonding": 3, "is_polar": false, "nearest_neighbours_Å": {"Ba–Si": 3.54, "Ba–Ba": 3.75}, "neighbours": {"Ba1": "2 Si at 3.54 Å and 6 Ba (2 at 3.75 and 4 at 4.31 Å)", "Ba2": "10 Ba (4 at 4.16, 4 at 4.31 and 2 at 4.68 Å)", "Si": "8 Ba at 3.54 Å [distorted cube]"}, "lowest_mixture_of_other_formulas": [{"formula": "Ba", "share_of_atoms": 0.667}, {"formula": "Ba2Si", "space_group": "Pnma", "share_of_atoms": 0.333, "formation_energy_eV_per_atom": -0.448, "structure_is_from": "the Materials Project"}], "energy_above_that_mixture_meV_per_atom": 112}, "notes_on_the_results": {"notes": ["Only some starts reach its moments, and DFT often gives such a metal moments that the real one lacks, so this one's may not be real."]}, "run_times": {"relaxation_and_ground_state": ["The learned potential PET-MAD, first guess at the structure, which DFT may not use (9 atoms): 10 s on 4 vCPUs (AMD EPYC).", "r²SCAN single point, 7 runs (9 atoms): from 18 s (81 k-points, light settings) to 63 s (81 k-points, spin-polarised, light settings) on 4 vCPUs (Intel Xeon), summing to 4.5 min.", "r²SCAN single point, 4 runs (18 atoms, spin-polarised, light settings): from 30 s (40 k-points) to 73 s (48 k-points) on 16 vCPUs, summing to 3.3 min.", "r²SCAN relaxation, 4 runs (9 atoms): from 14 s (192 k-points, 3 steps) to 43 s (81 k-points, spin-polarised, 6 steps) on 16 vCPUs, summing to 92 s.", "r²SCAN single point with band energies (9 atoms, 192 k-points, bands at 127 k-points, spin-polarised): 70 s on 16 vCPUs (Intel Xeon).", "Together these used 1.9 vCPU-hours."]}}